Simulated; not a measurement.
{"formula": "K3VO4", "space_group": "I-42m", "property": "lattice thermal conductivity", "of": {"temperature_K": 300}, "method": {"name": "harmonic phonons by finite displacements in r²SCAN", "program": "Our DFT code for the forces and phonopy 4.13 for the interpolation, with our own scripts for the force constants and sums", "known_error": "In our tests of r²SCAN, 11 of 136 crystals with a measured structure had an imaginary mode, and in 7 crystals whose lowest mode was at 20i to 73i cm⁻¹, VASP's lay within 9 cm⁻¹ of it."}, "notes": ["Wavevectors q are in the reciprocal axes of the conventional cell.", "The remaining notes are on the crystal's structure and ground state.", "In a chromate or an alkali metal's vanadate, the gap in r²SCAN can be too wide, as four were by 15 to 23% in our tests."], "caution": "The crystal's structure or ground state is in some doubt; see the notes after the results.", "values": {"conductivity_W_per_m_K": null}, "structure": {"cell": {"a": 5.596, "c": 10.262}, "sites": [["K", "2a", 0, 0, 0], ["K", "4d", 0, 0.5, 0.25], ["V", "2b", 0, 0, 0.5], ["O", "8i", 0.1787, 0.1787, 0.4045]], "relaxed_in": "r²SCAN", "starting_structure": "a calculated one from the Materials Project"}, "ground_state": {"method": "r²SCAN", "program": "our DFT code", "energy_above_hull_meV_per_atom": 71, "magnetic_order": "none"}, "notes_on_the_results": {"notes": ["No conductivity was calculated, since the Boltzmann equation needs every phonon to be real.", "There are imaginary modes at 7 of the 10 wavevectors that were calculated. The lowest calculated mode is 57i cm⁻¹ at q = (1/2, 1/2, 0). It has 54% of its kinetic energy on K and 46% on O. O moves furthest. So the crystal would distort at 0 K, unless zero-point motion prevents it. Heat can make such a structure stable, which harmonic phonons can't show.", "The remaining notes are on the crystal's structure and ground state.", "The crystal's relaxation moved far from the starting structure.", "The crystal lies 71 meV per atom above another structure of this formula, one built by analogy with a form of K₃PO₄, in space group Pnma.", "Another structure of this formula, one from the Materials Project in space group P2_13, lies 55 meV per atom below the crystal."]}, "run_times": {"this_property": ["Our DFT code, r²SCAN single point, 35 runs: from 6 s (8 atoms, 4×4×4 k-mesh) to 21 s (16 atoms, 32 k-points) on 4 vCPUs (AMD EPYC), summing to 9.4 min.", "Our DFT code, r²SCAN single point, 43 runs (32 atoms, 16 k-points): 9 to 15 s each on 16 vCPUs (AMD EPYC), summing to 8.3 min.", "Our DFT code, r²SCAN DFPT permittivity and Born charges with their ground state (8 atoms, 75 k-points, further k-points of its own for the field's response): 13 s on 4 vCPUs (AMD EPYC).", "phonopy, phonon spectrum and thermal properties from given force constants (8 atoms): 4 s on 4 vCPUs (AMD EPYC).", "phonopy, phonon density of states from given force constants (8 atoms): 3 s on 4 vCPUs (AMD EPYC).", "Together these used 2.9 vCPU-hours."]}}